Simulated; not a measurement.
{"formula": "CuC6O4N8H4", "space_group": "P-1", "property": "band gap and magnetic moments under pressure", "method": {"name": "r²SCAN+rVV10, from cells of slightly less and more volume with the shape and atoms relaxed, at 0 K", "program": "dft", "known_error": "In our tests of r²SCAN on nine mostly stiff crystals without moments, the gap's dE/d ln V was on average 1.0 eV from the measured one and its dE/dP 7 meV per GPa, though a soft crystal's error per GPa can be many times that, and those tests say nothing of a magnet's slopes."}, "notes": ["Its molecules, chains or layers are only weakly bound to one another, so the modulus, and any slope per GPa, is rough.", "The remaining notes are on the crystal's structure and ground state.", "Without a U, the gap in r²SCAN+rVV10 of a compound with moments on an open d shell can be several times too narrow.", "r²SCAN+rVV10 can choose the wrong magnetic order, or give one to a crystal that really has none."], "caution": "Some of these results are doubtful; see the notes after them.", "structure": {"cell": {"a": 6.283, "b": 6.791, "c": 6.766, "alpha": 111.32, "beta": 102.53, "gamma": 104.42}, "sites": [["Cu", "1a", 0, 0, 0], ["C", "2i", 0.1714, 0.4228, 0.9679], ["C", "2i", 0.1738, 0.6256, 0.9633], ["C", "2i", 0.2136, 0.867, 0.6295], ["O", "2i", 0.3999, 0.3163, 0.5746], ["O", "2i", 0.4053, 0.169, 0.2316], ["N", "2i", 0.0018, 0.7012, 0.995], ["N", "2i", 0.1218, 0.9454, 0.7534], ["N", "2i", 0.2982, 0.7786, 0.4745], ["N", "2i", 0.4926, 0.236, 0.44], ["H", "2i", 0.3082, 0.3584, 0.939], ["H", "2i", 0.316, 0.7276, 0.9355]], "relaxed_in": "r²SCAN+rVV10", "starting_structure": "a measured one from the Crystallography Open Database"}, "values": {"gap_slope_with_pressure_meV_per_GPa": -37.2, "gap_slope_with_log_volume_eV": 0.88, "least_direct_gap_slope_with_log_volume_eV": 0.87, "log_moment_slope_with_log_volume": 0.08, "hydrostatic_bulk_modulus_GPa": 23.6}, "ground_state": {"method": "r²SCAN+rVV10", "program": "dft", "energy_above_hull_meV_per_atom": 574, "band_gap_eV": 1.74, "magnetic_order": "antiferromagnetic"}, "notes_on_the_results": {"notes": ["With 2% less and more volume (steps of 0.02 in ln V), and the shape and atoms relaxed, in the same magnetic order, the pressure changes by +0.51 and −0.43 GPa, which is a bulk modulus of 23.6 GPa. Each 1% of volume changes a by 0.35%, b by 0.15% and c by 0.36%, and the angles too.", "The r²SCAN+rVV10 gap changes by −19 meV when squeezed and by +16 meV when stretched, so dE/d ln V is 0.88 eV and dE/dP is −37.2 meV per GPa.", "The gap stays direct, so the least direct gap has nearly the same slope.", "The integral of the spin density's size, which is 0.05 μB per atom, changes by −0.16% when squeezed and by +0.15% when stretched, so d ln m/d ln V is 0.08.", "A slope of under 1 eV in the volume is within the method's error, so even its sign is unsure."]}, "run_times": {"this_property": ["r²SCAN+rVV10 relaxation in a fixed cell, 11 runs (46 atoms, 96 k-points, spin-polarised): from 45 s (3 steps) to 2.5 min (8 steps) on 16 vCPUs (AMD EPYC), summing to 18 min.", "r²SCAN+rVV10 single point with band energies, 3 runs (46 atoms, 96 k-points, spin-polarised): from 43 s (bands at 57 k-points) to 60 s (bands at 60 k-points) on 16 vCPUs (AMD EPYC), summing to 2.5 min.", "Together these used 5.5 vCPU-hours."]}}